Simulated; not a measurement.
{"formula": "Cu2GaF6", "space_group": "Pnnm", "property": "surface energy and work function", "of": {"face": "(1 0 0)", "termination": "2 F, with F at 0.45 Å beneath it as cut"}, "method": {"name": "r²SCAN on a slab", "program": "dft", "known_error": "In our r²SCAN tests on four faces of Fe and Ni, work functions were 0.25 to 1.0 eV too low, and Fe's mean surface energy matched measurement; other magnets' are untested."}, "notes": ["The slab was started in the crystal's magnetic order, and no other was tried at the face.", "The surface stress is rough: in our test on one face of a metal, it went from 0.8 to 1.9 N/m with the mesh and the thickness.", "The moments are sizes, for each element's outermost atoms, however deep those lie. Each is within a sphere whose radius is about 0.4 of its atom's shortest bond, so a change in that bond at the face changes the value by that alone.", "The cut isn't flat, but goes round some atoms.", "The cut breaks 8.6 Cu–F (2.33 Å) and 8.6 Ga–F (1.89 Å) bonds per nm², for the two new faces together.", "The slab is bare and stoichiometric. A learned potential (PET-OMat) chose its cut and starting positions, from which r²SCAN relaxed it. A reconstruction may have been missed, and no other thickness was tried.", "The remaining notes are on the crystal's structure and ground state.", "r²SCAN can choose the wrong magnetic order, or give one to a crystal that really has none."], "caution": "Some of these results are doubtful; see the notes after them.", "values": {"surface_energy_J_per_m2": 0.37, "work_function_eV": 5.91, "tensile_surface_stress_averaged_over_directions_N_per_m": 0.4, "outer_atoms_move_out_from_slab_middle_A": {"F": -0.38}, "moment_within_spheres_of_topmost_atoms_μB": {"Cu": 0.44}, "their_moment_within_spheres_in_the_crystal_μB": {"Cu": 0.43}}, "structure": {"cell": {"a": 4.852, "b": 5.465, "c": 8.558}, "sites": [["Cu", "4e", 0, 0, 0.1898], ["Ga", "2c", 0, 0.5, 0], ["F", "4g", 0.1745, 0.1847, 0], ["F", "8h", 0.2326, 0.6299, 0.1565]], "relaxed_in": "r²SCAN", "starting_structure": "a calculated one from the Alexandria database", "slab": {"atoms": 54, "thickness_A": 14.6, "surface_cell": {"a": 5.46, "b": 8.56, "gamma": 90.0}}}, "ground_state": {"method": "r²SCAN", "program": "dft", "energy_above_hull_meV_per_atom": 73, "magnetic_order": "ferromagnetic", "kind_of_order_is_decided_in_this_method": false}, "notes_on_the_results": {"notes": ["Relaxing forms new Ga–F bonds of 1.88 Å in place of severed ones.", "It moves F atoms by up to 2.2 Å, so the values are of a face that has rearranged, and may no longer end as it was cut.", "The atoms of so soft a crystal can stay where the learned potential left them, with forces under the limit, so the outer atoms' moves are unsure.", "Another cut of this face gives 0.27 J/m².", "The remaining notes are on the crystal's structure and ground state.", "The magnetic order is undecided, since the lowest states are too close to rank with confidence.", "Without a U, the gap in r²SCAN of a compound with moments on an open d shell can be several times too narrow."]}, "run_times": {"this_property": ["The learned potential PET-OMat, first guess at the structure, which DFT may not use (18 atoms): 10 s on 4 vCPUs (AMD EPYC).", "The learned potential PET-OMat, screening and relaxations of candidate slabs, 3 runs (at most 96 atoms): from 59 s (1 face) to 4.2 min (13 faces) on 16 vCPUs (Intel Xeon), summing to 7.2 min.", "r²SCAN relaxation in a fixed cell, 5 runs (spin-polarised, cell with vacuum, 5 steps): from 59 s (54 atoms, 28 k-points) to 4.2 min (54 atoms, 35 k-points) on 16 vCPUs, summing to 13 min.", "r²SCAN single point, 8 runs (spin-polarised): from 53 s (18 atoms, 980 k-points) to 5.0 min (36 atoms, 120 k-points, cell with vacuum) on 16 vCPUs, summing to 21 min.", "Together these used 11 vCPU-hours.", "These runs were for 5 cuts of its faces together."]}}